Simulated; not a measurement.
{"formula": "Be2Sn2As3P", "space_group": "C2", "property": "point defect", "of": {"defect": "interstitial H"}, "method": {"name": "r²SCAN supercell at one k-point, searched from several starting structures in PBEsol, corrected for its size, and set against HSE06's band edges", "program": "VASP 6.6.1, with our DFT code for the band edges and the permittivity, and pydefect 0.10.1 for the correction"}, "notes": ["Charges from +1 to −1 were calculated, in a supercell of 48 atoms whose images lie 10.4 Å apart. There, at one mean-value k-point, away from Γ, VASP relaxed eleven defect structures with PBEsol, and then, with r²SCAN, the best at each charge that the defect held. A relaxation stops, often at its first step in the second functional, once it is predicted to gain under 4 meV more in the first or 8 meV in the second, and that gain is counted. One that runs out of steps may have up to 50 meV left. The size correction (after Kumagai and Oba) uses a static permittivity of 12.8 to 13.1 by axis.", "H₂ is taken as no richer than at 1000 K and 1 bar, and all else is at 0 K.", "Only its likeliest places were calculated, so a lower one may have been missed. Only the nearest neighbours are listed, so longer bonds may be left out."], "values": {"host_band_gap_eV": 1.36, "stable_charges": [1, -1], "transition_levels": [{"charges": "+1/-1", "above_valence_band_eV": 0.87, "below_conduction_band_eV": 0.49}], "formation_energy_with_fermi_level_at_valence_band_top_eV": {"+1": 1.16, "0": 2.31, "-1": 2.9}, "formation_energy_with_fermi_level_in_mid_gap_eV": 1.84, "growth_for_these_energies": {"favours_the_defect": "most", "chemical_potentials_from_elements_at_0_K_eV": {"H": -0.71}, "in_equilibrium_with": ["H₂ gas at 1000 K and 1 bar"]}, "capture_of_a_carrier": {"charge_before": 0, "captures": "electron", "zero_phonon_line_eV": 0.77, "relaxation_energy_eV": 0.29, "mean_phonon_energy_meV": 88, "huang_rhys_factor": null, "classical_barrier_to_nonradiative_capture_eV": 0.2, "emission_peak_if_radiative_eV": 0.48, "emission_width_at_300_K_eV": 0.39}}, "structure": {"cell": {"a": 12.473, "b": 5.562, "c": 5.561, "beta": 116.28}, "sites": [["Be", "4c", 0.1214, 0, 0.3804], ["Sn", "4c", 0.1241, 0.4876, 0.87], ["As", "2a", 0, 0.7955, 0], ["As", "4c", 0.2499, 0.7439, 0.6952], ["P", "2b", 0, 0.1954, 0.5]], "relaxed_in": "r²SCAN", "starting_structure": "a calculated one from the Open Quantum Materials Database"}, "ground_state": {"method": "r²SCAN", "program": "our DFT code", "energy_above_hull_meV_per_atom": 3, "magnetic_order": "none"}, "notes_on_the_results": {"notes": ["Aligned by the mean electrostatic potential, HSE06's valence-band top lies 0.21 eV below r²SCAN's, and its conduction-band bottom 0.16 eV above r²SCAN's, whose gap is 0.99 eV with the supercell's settings. These values leave out spin–orbit coupling, which narrows the ground state's gap by 0.09 eV. Unless it is said below, a deep level stays put while those edges move, so its depth changes by that edge's shift.", "The level (+1/−1) takes more than one electron at once (negative U), and there the charge 0 lies 0.28 eV higher.", "At a charge of +1, it has 1 P at 1.42 Å. At a charge of −1, it has 1 P at 1.42 Å.", "At a charge of 0 the defect can capture an electron from the conduction-band bottom, which frees 0.77 eV. The atoms then move, by 3.2 amu^½ Å in mass-weighted distance, and give 0.29 eV to phonons, so the emission peaks at 0.48 eV. Of that relaxation, 0.03 eV is the correction for the cell's size, mostly for the ions' polarisation beyond it. The motion and its forces are only those within the cell. By the forces that set off that motion, the phonons' mean energy is 88 meV, and so the Huang–Rhys factor is 3.3. That makes the band 0.38 eV wide at half its height in the cold, and 0.39 eV at 300 K. The two states' parabolas cross 0.20 eV up, which is the classical barrier to capture without light. Any error in HSE06's gap passes into these energies. This capture is at the level (0/−1), 0.59 eV above the valence-band top and 0.77 eV below the conduction-band bottom. That isn't among the levels above, since the state at a charge of 0 misses being stable by 0.28 eV where it comes nearest. In that state, with one unpaired electron and 41% of the atoms' spin on one Sn, it has 1 P at 1.41 Å. Stiff modes rule the phonons' mean energy, and far softer ones the atoms' motion, so that Huang–Rhys factor can't be trusted. In our tests in GaN, this method's emission peaks were 0.15 to 0.9 eV too low.", "H is bonded at −1 as it is at +1, so it isn't a hydride there, and the two electrons are on the host.", "The remaining notes are on the crystal's structure and ground state.", "At its size, the gap in r²SCAN is typically 20 to 40% too narrow, by our tests, and can be under half the real one."], "on_the_method": {"known_error": "This sort of defect wasn't checked systematically, but donors' levels deeper than 0.1 eV were 0.4 eV from measured ones on average, and anion vacancies' 0.6 eV; formation energies were 0.5 eV off for Schottky and Frenkel pairs, nearly all in halides, and a like calculation of neutral oxygen vacancies was 0.8 eV off."}}, "run_times": {"this_property": ["Our DFT code, r²SCAN single point (8 atoms, 48 k-points): 5 s on 4 vCPUs (AMD EPYC 9R45).", "Our DFT code, HSE06 single point with band energies (8 atoms, 5×5×5 k-mesh, bands at 3 k-points): 2.9 min on 16 vCPUs (AMD EPYC).", "Our DFT code, r²SCAN single point with band energies (8 atoms, 135 k-points, bands at 4 k-points): 10 s on 4 vCPUs (Intel Xeon 6975P-C).", "Our DFT code, r²SCAN DFPT Γ-point phonons, permittivity and Born charges with their ground state (8 atoms, 128 k-points, 432-point k-mesh for the density and further k-points of its own for the field's response): 55 s on 16 vCPUs (AMD EPYC).", "pydefect, finite-size charge corrections, 13 runs: 2 to 3 s each on 4 vCPUs (AMD EPYC), summing to 27 s.", "Its runs, timed or not, include those on the perfect crystal, and any on an element, but not those behind its hull of competing phases."]}}